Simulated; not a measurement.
{"formula": "Cs2AgCrS4", "space_group": "Fddd", "property": "magnetic ground state among collinear orders", "method": {"name": "r²SCAN+rVV10", "program": "dft", "known_error": "On metals of V to Ni other than oxides and halides in our tests, it told rightly whether a magnet has a net moment or is an antiferromagnet in 82 of 96, made strong magnets' net moments 14% too large on average, and gave moments to 13 of 22 that have no magnetic order. Its competing phases and elements may have used any of our builds. Put on one zero, their energies agreed within 0.13 meV per atom in nine of ten, but about one magnetic run in fifty ended in another state."}, "notes": ["The moments are spins alone, and a site's is that within a sphere whose radius is about 0.4 of its atom's shortest bond.", "The polarisation is averaged over about 0.1 eV.", "Without a U, r²SCAN+rVV10 can turn an insulating sulfide or selenide with moments into a metal, as r²SCAN did GaV₄S₈ in our tests, though most such metals had no gap in HSE06 either.", "r²SCAN+rVV10 can give a metal moments that are too large, or that the real one lacks, and can choose the wrong order."], "caution": "Some of these results are doubtful; see the notes after them.", "values": {"magnetic_order": "ferromagnetic", "kind_of_order_is_decided_in_this_method": true, "net_moment_μB_per_formula_unit": 1.0, "magnetisation_T": 0.05, "site_moments_μB": {"Cr": 1.2, "S": -0.06}, "spin_polarisation_at_fermi_level_percent": 100, "whole_band_gap_of_the_insulating_spin_eV": 1.68, "list_of_orders": [{"order": "parallel spins", "energy_meV_per_magnetic_atom": 0}, {"order": "spins opposed in none of the Cr–Cr pairs at 5.85 Å, half at 6.97 Å and none at 7.40 Å", "energy_meV_per_magnetic_atom": 9.8}, {"order": "spins opposed in none of the Cr–Cr pairs at 5.85 Å, half at 6.97 Å and all at 7.40 Å", "energy_meV_per_magnetic_atom": 12.9}, {"order": "spins opposed in none of the Cr–Cr pairs at 5.85 Å, all at 6.97 Å and none at 7.40 Å", "energy_meV_per_magnetic_atom": 13.7}, {"order": "spins opposed in all of the Cr–Cr pairs at 5.85 Å, 1/4 at 6.97 Å and half at 7.40 Å", "energy_meV_per_magnetic_atom": 25}]}, "structure": {"origin_choice": 2, "cell": {"a": 5.848, "b": 13.588, "c": 23.651}, "sites": [["Cs", "16g", 0.125, 0.125, 0.301], ["Ag", "8a", 0.125, 0.125, 0.125], ["Cr", "8b", 0.125, 0.125, 0.625], ["S", "32h", 0.0794, 0.2814, 0.822]], "relaxed_in": "r²SCAN+rVV10", "starting_structure": "a calculated one from the Alexandria database"}, "ground_state": {"method": "r²SCAN+rVV10", "program": "dft", "energy_above_hull_meV_per_atom": 70}, "notes_on_the_results": {"notes": ["By their coarse meshes of k-points, the list's energies can be several meV off.", "This is the lowest state found from 12 collinear starts. The list's distances and energies, per Cr, are from rougher runs with fewer k-points, on the structure relaxed from parallel spins. With the full k-points, and relaxed only where that promised a gain, the best other state lies 10.0 meV per Cr higher. The list leaves out further states, from +27 up.", "It is a half-metal, with its gap in the minority spin."]}}